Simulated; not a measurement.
{"step": "CH3CH(CH3)OH* → CH3C(CH3)OH* + H*", "covered_by": "O*, 12 in the cell, or 10.7 a nm²", "face": "Mo(110)", "about": "Part of a network of reactions for the thermal atomic layer deposition of Mo on itself. The slab was cut from the crystal at rev-vdW-DF2's lattice (a = 3.149 Å), and is 6.7 Å thick, with its lowest 50% of atoms held. In rev-vdW-DF2's tests of this slab with Cl, CO and an adatom, a finer k-mesh than the energies' moved an energy of adsorption by up to 0.03 eV (1.5%), a wider cell (where the site was the same) by 0.02 eV (0.8%), and more held layers by 0.02 eV (0.9%), where the percentages are of those energies' mean size. ", "method": "Plane-wave PAW DFT in our DFT code. rev-vdW-DF2 made the structures and vibrations, from starts that learned potentials proposed, and r²SCAN+rVV10, optB88-vdW and RPBE are single points on those structures. optB88-vdW is close kin to rev-vdW-DF2, so their agreement shows little. RPBE has no dispersion, so it binds large fragments too weakly, to the slab and to each other. A star marks what is adsorbed. Energies are electronic, with no zero-point energy unless they say so. PET-MAD ran with D3 dispersion. The slab is Mo64, with its lowest 32 atoms held, in a cell of 1.12 nm² by 25 Å, with a dipole correction. Its k-mesh is 2×2 shifted for structures and 3×3 for energies, which are extrapolated from a Gaussian smearing of 0.2 eV. Each energy had a search for lower electronic states. rev-vdW-DF2's also tested for a magnet, and the other methods have spin only where it found one. In a bond or a structure the slab's atoms are marked (s) and the layer's (l), and z is from the slab's highest atom under the layer alone. Atoms count as bonded within 1.22 times the sum of their covalent radii plus 0.1 Å, and hollows of different stacking aren't told apart. Wavenumbers are with the slab held still, so by the reduced mass the stretch of a bond to one of its atoms is too low, by up to about half where that atom is much the lighter. The layer is held still too, so the stretch of a heavy atom's bond to one of its light atoms can be several times too low. The layer's copies are spectators, and whatever the equation names is added to them. Every structure has that same count, which stay whole on the slab but are arranged anew, and its energy is taken against the layer alone, as its own search arranged it, which needn't be the lowest way. What is added can squeeze the spectators into the rest of a small cell, which can cost more than on a wide face at this coverage. Only a metal atom that is added, bare or in a complex, may bond to spectators, and not if one of its ligands is their like. Any other bond to one counts as another species, and so as another step. Whether such a layer would form, or last at a process's temperature, isn't tested here. Each reactant and product is at its lowest found, in a cell of its own with the whole layer.", "the_layer_alone_in_rev-vdW-DF2": {"copies_by_their_bonds": {"O to 3 Mo": 11, "O to 4 Mo": 1}}, "search": "The learned potential PET-MAD began 18 scans and 40 guesses with the bonds half made, tried tops in 112 further arrangements of the spectators, and refined the lowest. DFT tried 2 of its lowest paths, and a lower one may exist. Moves between sites, of the spectators too, are taken to be faster than the step.", "known_errors": ["Against 15 barriers of small molecules on Ru, Rh, Ir and NiAl, derived from measurements (three are those of functionals that match molecular beams, one of them RPBE), the mean absolute error was 0.41 eV (46% of the mean size) in rev-vdW-DF2, 0.50 (55%) in r²SCAN+rVV10, 0.35 (39%) in optB88-vdW and 0.16 (18%) in RPBE. On average rev-vdW-DF2 put the 7 from the gas 0.56 eV (77%) too low, the 5 splittings on the surface 0.29 eV (31%) too low and the 3 recombinations 0.28 eV (22%) too high. In rev-vdW-DF2, 29 differences between them of over 0.2 eV (0.87 on average) were 58% off, and 86% had the right sign. So rev-vdW-DF2 missed our pass mark (0.2 eV and 25%, with differences under 50% off and 85% right in sign). RPBE met it. Trends between faces are barely tested. No measured case had a halogen, a precursor or a large ligand, or was on Mo or a silicide.", "That check is of clean faces. Among spectators only two values were checked, water's binding among O on Ru and CO's barrier to burning among O on Rh (with 0.44 of a layer, against the measured 0.5), and the mean absolute error was 0.18 eV (20% of the mean size) in rev-vdW-DF2, 0.33 (37%) in r²SCAN+rVV10, 0.18 (21%) in optB88-vdW and 0.27 (30%) in RPBE. These are too few for a pass.", "A lower arrangement may exist. A fragment that is no step's reactant has seldom had such a start.", "Of 161 random states and tops on covered faces, a search twice as long from another seed found one lower by over 0.1 eV for 29 (18%), by 1.12 eV at most, and only a higher one for 25. It found one for 1 of the 2 that had none.", "In 14 random cases with no spin in the narrower cells, VASP's r²SCAN+rVV10 gave the saddles' heights over their two ends within 0.008 eV of this program's on average (1.0% of their mean size), and 0.04 eV at worst."], "outcome": "The top is a saddle that was converged on DFT's forces, with a negative curvature along its mode. DFT relaxations from its two sides gave the structures before and after it. Those could stop at 0.05 eV/Å, so either may be a shelf and no true minimum.", "top_above_the_reactants_eV": {"covered": {"rev-vdW-DF2": 1.38, "r²SCAN+rVV10": 1.43, "optB88-vdW": 1.49, "RPBE": 1.75, "range": "0.37 eV, 24% of their mean size (0.11 eV without RPBE)"}, "clean": {"rev-vdW-DF2": 0.88, "r²SCAN+rVV10": 0.92, "optB88-vdW": 0.95, "RPBE": 1.1}}, "top_above_the_free_molecule_eV": {"covered": {"r²SCAN+rVV10": -0.09, "RPBE": 1.48, "signs": "differ"}, "clean": {"rev-vdW-DF2": -0.15, "r²SCAN+rVV10": -0.27, "optB88-vdW": -0.13, "RPBE": 0.97}}, "rise_of_the_top_from_the_clean_face_eV": {"optB88-vdW": 0.16, "RPBE": 0.51, "signs": "agree"}, "rates": {"about": "By transition-state theory, at kT/h over the highest in free energy of the top and the two sides, with no tunnelling, diffusion or count of equivalent paths. Where two fragments meet, a constant is per site, and is to be multiplied by both coverages. The adsorbate's atoms vibrate harmonically on a rigid slab, with imaginary modes and those under 50 cm⁻¹ raised to that, which understates the entropy of what is loosely bound. They leave out the layer's own vibrations and the entropy of its arrangements. The products apart have no energy here, so no rise to them is counted.", "°C": [200, 300, 400], "forward": {"rev-vdW-DF2_zero_point_change_to_the_top_eV": -0.18, "rev-vdW-DF2_prefactor_over_the_top_at_300_°C_per_s": "1.0e+12", "log10_rate_constant_per_s": {"rev-vdW-DF2": [-0.8, 1.5, 3.1], "r²SCAN+rVV10": [-1.4, 1.0, 2.7], "optB88-vdW": [-2.0, 0.5, 2.2], "RPBE": [-4.8, -1.8, 0.3], "range": [4.0, 3.3, 2.8], "range_without_RPBE": [1.2, 1.0, 0.9]}}, "from_the_gas": {"about": "Of an ideal gas that is trapped at every collision, and then either leaves or takes this step, on 15 sites a nm². It assumes a free way to where the path begins, which may be a ready hole in the layer, so the real chance may be orders of magnitude lower.", "collisions_per_site_and_s_at_10_Pa": [10000.0, 9500.0, 8700.0], "log10_chance_per_collision_if_the_way_in_is_free": {"rev-vdW-DF2": [-4.7, -4.7, -4.6], "r²SCAN+rVV10": [-3.3, -3.6, -3.7], "optB88-vdW": [-4.6, -4.6, -4.6], "RPBE": [-20.0, -17.3, -15.4], "range": [16.7, 13.7, 11.7], "range_without_RPBE": [1.4, 1.1, 0.9]}}}, "in_rev-vdW-DF2": {"apart": {"CH3CH(CH3)OH*": "O to 2 Mo", "H*": "H to 2 Mo"}, "along_the_path": {"before": {"eV_against_the_top_on_the_structures_mesh": -1.27, "parting_C5–H6_Å": 1.1, "bonded": "O to 2 Mo"}, "top": {"eV_against_the_top_on_the_structures_mesh": 0.0, "parting_C5–H6_Å": 1.54, "bonded": "C to 1 Mo; H to 2 Mo; O to 2 Mo"}, "after": {"eV_against_the_top_on_the_structures_mesh": -0.54, "parting_C5–H6_Å": 2.17, "bonded": "C to 1 Mo; H to 3 Mo; O to 1 Mo"}}, "at_the_top": {"bonds_to_the_slab_Å": {"C5–Mo(s)": [2.53], "H6–Mo(s)": [1.79, 2.04], "O11–Mo(s)": [2.29, 2.44]}, "own_bonds_Å": {"C1–C5": 1.51, "C5–C7": 1.52, "C5–O11": 1.49}, "bader_charge_e": -0.23, "bader_charges_e": {"C1": 0.01, "C5": 0.2, "C7": 0.01, "O11": -1.08}, "work_function_eV": {"the_layer_alone": 5.94, "with_it": 4.94}, "wavenumbers_cm-1": "779i 109 124 133 206 217 232 293 309 394 426 492 513 710 828 879 909 975 1033 1116 1147 1188 1345 1363 1411 1414 1433 1447 1758 2886 2920 2998 3002 3028 3055 3459", "to_the_nearest_spectators_Å": ["H10–O(l) 2.46", "H6–O(l) 2.46", "H3–O(l) 2.49"], "structure_Å": "C1 0.00 0.00 2.94; H2 0.43 0.15 3.95; H3 0.69 -0.63 2.36; H4 -0.94 -0.55 3.06; C5 -0.28 1.34 2.29; H6 -1.09 2.04 1.19; C7 -0.97 2.27 3.27; H8 -1.99 1.90 3.46; H9 -0.42 2.29 4.23; H10 -1.06 3.30 2.89; O11 0.96 1.98 1.78; H12 1.66 2.09 2.46; Mo(s) -1.09 0.74 -0.03; Mo(s) -2.09 3.18 -0.16; Mo(s) 0.56 3.46 -0.12; Mo(s) 1.57 0.93 -0.17; O(l) -1.12 4.73 0.89; O(l) -3.50 2.50 1.12; O(l) 1.17 -2.70 1.07"}}, "doubts": ["The barrier to getting through the layer from the gas has no estimate here, and may be what limits this step."], "run_times": ["a search for a fragment's layers with the learned potential PET-MAD (89 atoms): 1,288 s on 16 vCPUs (AMD EPYC).", "anneals by molecular dynamics, and relaxations with a learned potential, and not DFT (76 atoms): 125 s on one shared H100.", "relaxations with a learned potential, and not DFT (76 atoms): 2 s on one shared H100.", "rev-vdW-DF2 relaxation of a slab in our DFT code, 4 runs (76 atoms): 40 to 62 s each on 16 vCPUs (AMD EPYC).", "rev-vdW-DF2 single point on a slab in our DFT code, with a search for lower electronic states, 4 runs (76 to 88 atoms): 20 to 1,163 s each on 16 vCPUs (AMD EPYC, Intel Xeon).", "a search for a fragment's poses with the learned potential PET-MAD (76 atoms): 435 s on 16 vCPUs (AMD EPYC).", "a search for a step's saddles with the learned potential PET-MAD, 2 runs (76 to 88 atoms): 716 to 1,581 s each on 16 vCPUs (AMD EPYC).", "a search for a fragment's poses among spectators with the learned potential PET-MAD (88 atoms): 478 s on 16 vCPUs (Intel Xeon).", "rev-vdW-DF2 search for a saddle and its ends in our DFT code, with the learned potential PET-MAD choosing the steps (88 atoms): 973 s on 16 vCPUs (Intel Xeon).", "r²SCAN+rVV10 single point on a slab in our DFT code, with a search for lower electronic states, 2 runs (76 to 88 atoms): 150 to 356 s each on 16 vCPUs (AMD EPYC).", "optB88-vdW single point on a slab in our DFT code, with a search for lower electronic states, 2 runs (76 to 88 atoms): 64 to 68 s each on 16 vCPUs (AMD EPYC).", "RPBE single point on a slab in our DFT code, with a search for lower electronic states, 2 runs (76 to 88 atoms): 35 to 55 s each on 16 vCPUs (AMD EPYC).", "rev-vdW-DF2 force constants of an adsorbate by finite differences in our DFT code, 2 runs (88 atoms): 1,102 to 2,348 s each on 16 vCPUs (Intel Xeon)."]}